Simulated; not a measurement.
{"material": "Ti(0001) on SrF₂(111) (fluorite structure)", "family": "metal films on oxides and halides", "design": {"metal": "Ti(0001)", "substrate": "SrF2(111)"}, "interface": "Ti(0001) on SrF₂(111) (fluorite structure)", "metal_structure": "hcp", "model": "A clean film on a clean face, at 0 K. It is strained to a common cell with at least six of its atoms to a layer, and never to a smaller one or a multiple of that, even where the two lattices match, so it usually meets the face at many different sites. The work of adhesion is the work to part them, or twice the metal's surface energy if that is less. The contact angle follows from it by the Young–Dupré equation.", "method": "r²SCAN+rVV10 with PAW at 450 eV, in the DFT code. The learned potential PET-MAD searched for the face's reconstruction and the film's placing, and DFT relaxed the lowest that it found, with the ceramic's lower half held and the film's outer layers rigid. There is no dipole correction. Each material's crystal and surface energy, and an insulator's band edges, were calculated once beforehand, and aren't among this design's timed runs.", "check_against_measurements": {"summary": "The work of adhesion was compared with published wetting, mostly read at second hand (Harding 1970, Ogino 1973, Li 1992, Gladkikh 2015, and others). Nearly all is of liquid drops, whose works were divided by 0.78, the median ratio of the liquids' measured tensions to the calculated surface energies. On 46 pairs, changes were 0.73 J/m² off, against 0.84 for predicting none, but changes of substrate alone were no better than predicting none, and Fe, Co and Ni on silica came out about 1 J/m² too low. So the least change is supported only for a change of metal. A single contact angle, fitted to all pairs, does better, at 0.60. Pairs that reacted in the laboratory were left out, though some are allowed here, such as Ti on MgO. The angle was not scored, and the height and the barrier are unchecked. Three pairs that were found later, on Y₂O₃ and BaTiO₃, were missed by 0.4 to 0.6 J/m², and leave those figures nearly as they are. Only 16 of the listed crystals were compared, so the rest are unchecked, as are films of Sb, Bi and compounds.", "properties": {"work of adhesion": {"bar": "missed, with an error in a change of 0.73 J/m² where at most 0.45 was allowed, and 73% of signs right where 80% were needed", "least_change_taken_as_resolved": "0.8 J/m²"}}, "failed": {"a work of adhesion's change between two substrates": "an error in a change of 0.68 J/m², against a bar of 0.45 and 0.60 for predicting no change"}}, "work_of_adhesion_J_per_m2": 0.79, "work_to_part_J_per_m2": 0.79, "work_to_part_before_sides_relax_J_per_m2": 1.44, "work_to_part_by_PET_MAD_J_per_m2": 0.85, "given_back_as_sides_relax_J_per_m2": {"film": 0.31, "ceramic": 0.34}, "contact_angle_degrees": 132, "metal_surface_energy_J_per_m2": 2.4, "ceramic_surface_energy_mean_of_both_faces_J_per_m2": 0.53, "first_layer_above_highest_ceramic_atom_angstrom": 1.33, "first_layer_to_nearest_ceramic_atom": {"Ti–F": {"least_angstrom": 2.1, "mean_angstrom": 2.56, "film_atoms": 13, "film_atoms_near_the_least": 9, "near_means_within_angstrom": 0.35}, "Ti–Sr": {"least_angstrom": 3.36, "mean_angstrom": 3.58, "film_atoms": 13, "film_atoms_near_the_least": 12, "near_means_within_angstrom": 0.35}}, "in_the_top_angstrom_of_a_cell_of_the_bare_face": "1 F and 1 Sr", "area_angstrom2": 100.7, "film_principal_strains": [0.0213, 0.0213], "angle_as_laid_between_film_shortest_in_plane_bond_and_face_shortest_repeat_degrees": 5.2, "k_mesh": [3, 3, 1], "electron_barrier_with_HSE06_edges_eV": 1.82, "ceramic_HSE06_gap_on_its_mesh_eV": 9.11, "barrier_range_over_the_middle_atoms_eV": 0.56, "barrier_definition": "The bulk's HSE06 conduction edge, lined up on the electrostatic potential at the slab's middle atoms, less the slab's r²SCAN+rVV10 Fermi level. The range is the span of those atoms' line-ups. That span is between single sites of a thin, relaxed slab, and isn't the mean's error. In 173 test designs the innermost atoms alone moved the mean by at most about 0.25 eV.", "bulk_HSE06_and_r2SCAN_edges_seconds_on_16_CPUs": 8, "structure_relaxed_by_PET_MAD": {"cell_angstrom": [[-10.188, 3.529, 0.0], [-8.151, -7.059, 0.0], [0.0, 0.0, 28.693]], "elements": ["F", "F", "F", "F", "F", "F", "F", "Sr", "Sr", "Sr", "Sr", "Sr", "Sr", "Sr", "F", "F", "F", "F", "F", "F", "F", "F", "F", "F", "F", "F", "F", "F", "Sr", "Sr", "Sr", "Sr", "Sr", "Sr", "Sr", "F", "F", "F", "F", "F", "F", "F", "F", "F", "F", "F", "F", "F", "F", "Sr", "Sr", "Sr", "Sr", "Sr", "Sr", "Sr", "F", "F", "F", "F", "F", "F", "F", "Ti", "Ti", "Ti", "Ti", "Ti", "Ti", "Ti", "Ti", "Ti", "Ti", "Ti", "Ti", "Ti", "Ti", "Ti", "Ti", "Ti", "Ti", "Ti", "Ti", "Ti", "Ti", "Ti", "Ti", "Ti", "Ti", "Ti", "Ti", "Ti", "Ti", "Ti", "Ti", "Ti", "Ti", "Ti", "Ti", "Ti", "Ti", "Ti", "Ti", "Ti", "Ti", "Ti", "Ti", "Ti", "Ti", "Ti", "Ti", "Ti", "Ti", "Ti", "Ti"], "positions_angstrom": [[-10.182, -1.177, 5.5], [-8.144, 2.352, 5.5], [-6.106, -1.177, 5.5], [-12.219, -4.706, 5.5], [-2.031, -1.177, 5.5], [-8.144, -4.706, 5.5], [-14.257, -1.177, 5.5], [-12.222, -2.353, 6.324], [-10.184, 1.176, 6.324], [-8.146, -2.353, 6.324], [-6.109, 1.176, 6.324], [-4.071, -2.353, 6.324], [-10.184, -5.882, 6.324], [-16.297, -2.353, 6.324], [-14.258, -3.529, 7.172], [-12.22, 0.001, 7.172], [-10.183, -3.529, 7.172], [-8.145, 0.001, 7.172], [-6.108, -3.529, 7.172], [-4.07, 0.001, 7.172], [-18.333, -3.529, 7.172], [-12.224, -2.354, 8.812], [-10.187, 1.176, 8.812], [-8.149, -2.354, 8.812], [-6.111, 1.176, 8.812], [-4.074, -2.354, 8.812], [-10.187, -5.883, 8.812], [-16.3, -2.354, 8.812], [-14.264, -3.529, 9.662], [-12.226, -0.0, 9.662], [-10.188, -3.529, 9.662], [-8.151, -0.0, 9.662], [-6.113, -3.529, 9.662], [-4.075, -0.0, 9.662], [0.0, 0.0, 9.662], [-10.179, -1.156, 10.653], [-8.127, 2.364, 10.507], [-6.11, -1.143, 10.63], [-12.2, -4.748, 10.644], [-2.094, -1.224, 10.638], [-8.182, -4.683, 10.486], [-14.243, -1.18, 10.549], [-14.157, -3.517, 12.264], [-12.208, -0.104, 12.451], [-10.297, -3.436, 12.391], [-8.147, 0.039, 12.306], [-6.115, -3.522, 12.17], [-4.111, -0.025, 12.448], [-10.238, 3.535, 12.14], [-10.079, -1.105, 13.17], [-8.166, 2.463, 12.913], [-6.164, -1.164, 13.138], [-12.217, -4.784, 13.158], [-2.081, -1.233, 13.126], [-8.176, -4.706, 12.872], [-14.354, -1.209, 12.972], [-11.956, -1.841, 14.986], [-10.115, 1.476, 13.953], [-8.0, -2.579, 13.955], [-6.32, 1.352, 14.1], [-4.283, -2.602, 14.049], [-9.965, -5.909, 13.934], [-16.437, -2.287, 13.874], [-13.582, -2.592, 16.352], [-16.389, -2.529, 15.995], [-18.156, -5.036, 15.979], [-19.898, -7.264, 16.39], [-19.704, -2.225, 15.97], [-20.974, -4.583, 16.684], [-22.93, -6.659, 16.048], [-22.377, -1.798, 16.661], [-24.266, -4.37, 16.671], [-26.09, -6.482, 16.016], [-25.189, -1.553, 16.044], [-27.147, -4.015, 16.649], [-20.829, 0.521, 16.337], [-21.579, -7.871, 18.438], [-16.327, -0.661, 18.253], [-18.128, -3.154, 18.299], [-19.533, -5.647, 18.583], [-19.341, -0.477, 18.402], [-20.944, -2.767, 18.632], [-22.724, -5.315, 18.623], [-22.368, 0.014, 18.587], [-24.093, -2.539, 18.601], [-25.764, -5.194, 18.634], [-15.122, -3.376, 18.447], [-16.702, -5.724, 18.49], [-28.79, -4.848, 18.584], [-13.488, -2.665, 20.88], [-16.466, -2.394, 20.88], [-18.191, -4.837, 20.88], [-19.915, -7.28, 20.88], [-19.445, -2.122, 20.88], [-21.169, -4.566, 20.88], [-22.893, -7.009, 20.88], [-22.423, -1.851, 20.88], [-24.147, -4.294, 20.88], [-25.871, -6.738, 20.88], [-25.401, -1.579, 20.88], [-27.125, -4.023, 20.88], [-20.698, 0.593, 20.88], [-21.482, -8.004, 23.193], [-16.31, -0.674, 23.193], [-18.034, -3.118, 23.193], [-19.758, -5.561, 23.193], [-19.288, -0.403, 23.193], [-21.012, -2.846, 23.193], [-22.736, -5.29, 23.193], [-22.266, -0.131, 23.193], [-23.99, -2.575, 23.193], [-25.714, -5.018, 23.193], [-15.056, -3.389, 23.193], [-16.78, -5.833, 23.193], [-28.692, -4.747, 23.193]]}, "structure_relaxed_by_DFT": {"cell_angstrom": [[-10.188, 3.529, 0.0], [-8.151, -7.059, 0.0], [0.0, 0.0, 28.693]], "elements": ["F", "F", "F", "F", "F", "F", "F", "Sr", "Sr", "Sr", "Sr", "Sr", "Sr", "Sr", "F", "F", "F", "F", "F", "F", "F", "F", "F", "F", "F", "F", "F", "F", "Sr", "Sr", "Sr", "Sr", "Sr", "Sr", "Sr", "F", "F", "F", "F", "F", "F", "F", "F", "F", "F", "F", "F", "F", "F", "Sr", "Sr", "Sr", "Sr", "Sr", "Sr", "Sr", "F", "F", "F", "F", "F", "F", "F", "Ti", "Ti", "Ti", "Ti", "Ti", "Ti", "Ti", "Ti", "Ti", "Ti", "Ti", "Ti", "Ti", "Ti", "Ti", "Ti", "Ti", "Ti", "Ti", "Ti", "Ti", "Ti", "Ti", "Ti", "Ti", "Ti", "Ti", "Ti", "Ti", "Ti", "Ti", "Ti", "Ti", "Ti", "Ti", "Ti", "Ti", "Ti", "Ti", "Ti", "Ti", "Ti", "Ti", "Ti", "Ti", "Ti", "Ti", "Ti", "Ti", "Ti", "Ti", "Ti"], "positions_angstrom": [[-10.182, -1.177, 5.5], [-8.144, 2.352, 5.5], [-6.106, -1.177, 5.5], [-12.219, -4.706, 5.5], [-2.031, -1.177, 5.5], [-8.144, -4.706, 5.5], [-14.257, -1.177, 5.5], [-12.222, -2.353, 6.324], [-10.184, 1.176, 6.324], [-8.146, -2.353, 6.324], [-6.109, 1.176, 6.324], [-4.071, -2.353, 6.324], [-10.184, -5.882, 6.324], [-16.297, -2.353, 6.324], [-14.258, -3.529, 7.172], [-12.22, 0.001, 7.172], [-10.183, -3.529, 7.172], [-8.145, 0.001, 7.172], [-6.108, -3.529, 7.172], [-4.07, 0.001, 7.172], [-18.333, -3.529, 7.172], [-12.224, -2.354, 8.812], [-10.187, 1.176, 8.812], [-8.149, -2.354, 8.812], [-6.111, 1.176, 8.812], [-4.074, -2.354, 8.812], [-10.187, -5.883, 8.812], [-16.3, -2.354, 8.812], [-14.264, -3.529, 9.662], [-12.226, 0.0, 9.662], [-10.188, -3.529, 9.662], [-8.151, 0.0, 9.662], [-6.113, -3.529, 9.662], [-4.075, 0.0, 9.662], [0.0, 0.0, 9.662], [-10.172, -1.162, 10.565], [-8.137, 2.371, 10.462], [-6.114, -1.162, 10.55], [-12.201, -4.735, 10.56], [-2.069, -1.219, 10.565], [-8.176, -4.687, 10.442], [-14.255, -1.189, 10.502], [-14.168, -3.531, 12.162], [-12.215, -0.127, 12.309], [-10.293, -3.436, 12.271], [-8.152, 0.043, 12.192], [-6.099, -3.574, 12.098], [-4.093, -0.012, 12.25], [-10.223, 3.553, 12.075], [-10.07, -1.093, 13.165], [-8.179, 2.46, 12.885], [-6.128, -1.113, 13.103], [-12.2, -4.807, 13.156], [-2.132, -1.247, 13.108], [-8.172, -4.691, 12.837], [-14.329, -1.264, 12.971], [-11.955, -1.873, 14.882], [-10.149, 1.464, 13.84], [-7.965, -2.537, 13.834], [-6.297, 1.354, 13.914], [-4.3, -2.611, 13.898], [-9.95, -5.926, 13.847], [-16.472, -2.285, 13.866], [-13.506, -2.684, 16.271], [-16.243, -2.561, 15.991], [-18.212, -5.15, 15.929], [-19.935, -7.31, 16.342], [-19.81, -2.192, 15.916], [-21.04, -4.564, 16.559], [-22.917, -6.546, 15.947], [-22.455, -1.802, 16.575], [-24.237, -4.247, 16.555], [-26.082, -6.358, 15.926], [-25.133, -1.594, 15.9], [-27.171, -3.983, 16.55], [-20.779, 0.52, 16.294], [-21.637, -7.921, 18.332], [-16.321, -0.629, 18.139], [-18.124, -3.166, 18.177], [-19.542, -5.625, 18.477], [-19.222, -0.49, 18.298], [-20.912, -2.749, 18.513], [-22.706, -5.313, 18.509], [-22.311, 0.027, 18.514], [-24.129, -2.535, 18.529], [-25.756, -5.21, 18.507], [-15.038, -3.422, 18.396], [-16.707, -5.661, 18.381], [-28.766, -4.825, 18.491], [-13.488, -2.651, 20.755], [-16.466, -2.379, 20.755], [-18.19, -4.823, 20.755], [-19.915, -7.266, 20.755], [-19.444, -2.108, 20.755], [-21.169, -4.551, 20.755], [-22.893, -6.995, 20.755], [-22.422, -1.836, 20.755], [-24.147, -4.28, 20.755], [-25.871, -6.723, 20.755], [-25.401, -1.565, 20.755], [-27.125, -4.008, 20.755], [-20.698, 0.607, 20.755], [-21.482, -7.99, 23.068], [-16.31, -0.66, 23.068], [-18.034, -3.103, 23.068], [-19.758, -5.547, 23.068], [-19.288, -0.388, 23.068], [-21.012, -2.832, 23.068], [-22.736, -5.275, 23.068], [-22.266, -0.117, 23.068], [-23.99, -2.56, 23.068], [-25.714, -5.004, 23.068], [-15.056, -3.375, 23.068], [-16.78, -5.818, 23.068], [-28.692, -4.732, 23.068]]}, "notes_on_the_results": {"warnings": ["The ceramic's top, from which the height is taken, is at its highest F, and 1.09 Å above the bare face's. Of the atoms in its outer 1 Å, 3 of 7 F have risen by 0.11 to 1.10 Å, 4 of 7 Sr have risen by 0.12 to 0.18 Å and 2 of 7 Sr have sunk by 0.10 to 0.15 Å. The rest have kept their heights within 0.1 Å."]}, "run_times": ["search of a film's placings with PET-MAD (115 atoms): 115 s on 16 vCPUs (AMD EPYC).", "r²SCAN+rVV10 relaxation of a slab, 5 runs (52 to 115 atoms): 44 to 719 s each on 16 vCPUs (AMD EPYC, Intel Xeon).", "r²SCAN+rVV10 levels of a slab (115 atoms): 121 s on 16 vCPUs (AMD EPYC)."]}